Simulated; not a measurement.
{"material": "amorphous Si₅₄Li₃₀Al₁₆ oxide", "nominal_atomic_percent": {"Al": 6.48, "Li": 12.15, "O": 59.51, "Si": 21.86}, "how_its_cells_were_made": "The learned potential PET-MAD-S 1.6 cooled 6 melts of about 100 atoms (starting temperature 3900 to 4400 K) at 110 to 120 K/ps, with its pressure corrected to DFT's, to 45% of their starting temperature, and then to 300 K in a few ps. VASP, in r²SCAN+rVV10 without spin, then relaxed each glass's atoms and volume at 0 K. Springs kept the hot anions from pairing. So fast a quench leaves more disorder than a real glass has, and the composition may really crystallise or unmix.", "cell": "Number 2 of 6. One cell's values scatter about the glass's.", "atoms_in_the_cell": {"Al": 7, "Li": 13, "O": 61, "Si": 22}, "structure": {"method": "A learned potential's quench, last relaxed in r²SCAN+rVV10 by our DFT code.", "cubic_cell_side_angstrom": 10.964, "positions_angstrom": {"Al": [[9.4, 4.79, 8.71], [0.86, 2.72, 4.55], [0.93, 10.75, 4.84], [7.08, 9.73, 3.35], [4.75, 5.31, 3.01], [2.56, 2.39, 8.49], [1.64, 9.34, 8.57]], "Li": [[6.32, 1.74, 4.54], [10.72, 1.55, 7.15], [6.5, 4.96, 6.56], [3.22, 4.71, 5.53], [0.03, 5.09, 0.2], [0.94, 3.39, 1.98], [8.42, 0.86, 8.79], [1.07, 1.02, 1.87], [1.18, 6.16, 8.45], [2.44, 3.61, 0.12], [4.87, 2.9, 6.57], [4.04, 10.56, 8.89], [4.41, 10.8, 3.62]], "O": [[9.97, 8.42, 2.88], [8.03, 8.19, 0.24], [7.04, 6.94, 6.33], [1.16, 4.23, 5.48], [9.5, 4.6, 5.23], [0.15, 6.72, 5.58], [2.74, 10.81, 5.02], [5.85, 9.75, 2.11], [6.63, 2.77, 6.16], [3.7, 4.07, 3.67], [4.68, 1.63, 3.57], [8.99, 6.19, 9.64], [2.27, 10.67, 7.64], [7.21, 8.07, 8.73], [2.0, 2.2, 3.28], [6.28, 9.99, 10.38], [10.73, 5.14, 7.59], [8.01, 4.29, 7.79], [0.48, 10.0, 9.66], [1.29, 7.22, 2.41], [8.78, 10.04, 9.55], [8.17, 3.92, 2.87], [3.54, 2.44, 1.3], [8.55, 10.55, 3.02], [3.73, 6.37, 2.12], [4.74, 10.79, 6.84], [7.54, 3.51, 0.19], [0.23, 9.41, 5.68], [10.09, 5.76, 3.03], [3.19, 8.84, 9.23], [1.61, 4.9, 1.18], [5.47, 6.02, 4.44], [5.8, 4.46, 1.95], [4.19, 6.38, 9.23], [10.23, 3.83, 9.94], [7.17, 9.6, 6.74], [10.15, 10.24, 0.94], [2.33, 7.05, 10.93], [5.39, 4.09, 9.67], [0.91, 2.32, 0.41], [7.9, 5.85, 1.15], [3.46, 1.48, 9.71], [6.98, 2.16, 8.82], [8.96, 1.79, 7.29], [0.33, 10.72, 3.17], [0.53, 1.34, 5.51], [10.62, 3.19, 3.34], [10.28, 6.86, 0.75], [3.23, 1.95, 6.89], [0.85, 2.16, 8.66], [6.19, 10.68, 4.59], [4.05, 10.78, 0.61], [9.34, 8.07, 7.05], [5.1, 8.48, 5.54], [4.71, 8.18, 0.26], [9.87, 1.18, 10.09], [2.84, 4.08, 9.04], [0.93, 7.94, 7.77], [7.16, 8.1, 3.95], [5.71, 1.76, 0.05], [4.58, 4.69, 7.15]], "Si": [[7.32, 4.4, 1.54], [9.97, 10.01, 2.55], [6.42, 2.92, 10.14], [5.24, 9.65, 0.66], [9.54, 4.35, 3.61], [7.69, 2.74, 7.36], [4.28, 4.83, 8.72], [10.14, 10.55, 10.34], [3.64, 7.6, 10.15], [3.57, 2.58, 3.01], [10.88, 8.08, 6.48], [8.76, 6.74, 0.14], [2.29, 6.33, 1.47], [7.75, 8.14, 7.2], [3.18, 0.35, 6.49], [7.54, 9.06, 9.95], [4.16, 1.4, 0.2], [0.02, 2.39, 10.05], [10.86, 5.16, 5.97], [5.79, 9.91, 5.95], [10.66, 7.08, 2.34], [6.17, 7.35, 4.96]]}}, "density": {"method": "The volume that VASP's r²SCAN+rVV10 gave after the learned potential's quench.", "known_error": "It was 4% from the measured density (root mean square) in 45 oxide glasses and dense films.", "g_per_cm3": 2.36}, "thermal_conductivity": {"method": "Calculated by the harmonic theory of Allen and Feldman, in r²SCAN+rVV10 without spin, by our plane-wave PAW DFT code. That relaxed the cell's atoms again at its volume, to 0.003 eV/Å, and found its force constants by perturbation theory, at 500 eV and Γ. They were interpolated to 4×4×4 wavevectors, with the long-ranged forces of the Born charges. A mode's diffusivity sums its couplings to the others by the heat flux, and we gave that sum's delta function a Gaussian's standard deviation of 1.4 meV, which is four spacings of the lower half of the modes. The modes have Bose–Einstein statistics, and the structure is frozen at every temperature. Anharmonicity, the long free paths of sound waves, any electrons' heat and a film's interfaces are left out.", "known_error": "It usually reads low, and it failed its check on films. For about 55 bulk oxide glasses at room temperature, it gave a median 0.8 of the measured value, and 0.65 to 1.1 for eight in ten. About a quarter of those were measured as diffusivities, which we multiplied by our own heat capacities. For 19 oxide and nitride films the median was 0.8 too, but that range was 0.5 to 1.6, and it predicted the changes between one laboratory's films no better than assuming none. In–Zn and In–Ga–Zn oxides read 0.45 to 0.75, and no oxide of Hf or Zr could be checked. Other temperatures are nearly unchecked, and the cold values can be much lower still, as Si₃N₄'s was at 100 K.", "at_300_k_w_per_m_k": 1.03, "along_x_y_and_z_at_300_k_w_per_m_k": [1.05, 0.994, 1.06], "by_temperature_w_per_m_k": {"100 K": 0.487, "150 K": 0.699, "200 K": 0.848, "250 K": 0.955, "300 K": 1.03, "400 K": 1.14, "500 K": 1.2, "600 K": 1.24}}, "dielectric_response": {"method": "Perturbation theory in r²SCAN+rVV10 by our DFT code, on a shifted 2×2×2 mesh, with the ions' part from the harmonic modes at Γ. One soft mode can dominate that part in a cell.", "known_error": "These weren't themselves checked against measurements. In 356 oxide cells both constants were a median 2% above those of a method in VASP, whose static constant erred by about 25% against measured oxides. That one was 1.6 to 1.8 times too high for five of nine films with much La or Zr, and only 0.4 to 0.6 of the four highest measured constants, those of Nb₂O₅, SrTa₂O₆, LaLuO₃ and a bismuth borate.", "electronic_dielectric_constant": 2.32, "static_dielectric_constant": 5.67, "mean_born_charges_e": {"Al": 2.65, "Li": 1.05, "O": -1.65, "Si": 3.1}}, "run_times": ["r²SCAN+rVV10 relaxation, perturbation theory with a field and Allen–Feldman sums in our DFT code (103 atoms): 397 s on 16 vCPUs (AMD EPYC)."]}